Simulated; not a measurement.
{"formula": "InCrVCl6", "space_group": "P312", "property": "orbital make-up of the electronic states", "method": {"name": "r²SCAN+U+rVV10 (U = 1 eV on Cr and 1 eV on V), with Löwdin's projections of the states", "program": "our DFT code", "known_error": "In our tests on eleven compounds of Cr to Ni, VASP's U, which acts on other orbitals than our DFT code's, gave the d states 1 to 9 points more of the valence edge, in one made the lowest empty state another band's, and moved the d states' centre up by up to 0.4 eV and the anion's p down by up to 0.6 in the five where those were compared, while another choice of orbitals often changes a share by 10 to 60% of itself."}, "notes": ["Our DFT code projects the states on free atoms' orbitals, made orthogonal by Löwdin's method, and our own script averages over energy, so counts and shares are approximate.", "A shell's centre is the mean energy of the middle 80% of its filled states, over all its element's atoms, and its marks are the means around their 10% and 90% points. Its count includes its share of the bonds, so a formally empty shell has one too.", "Energies are from the valence-band top, and states are counted down to −17 eV. A shell may have gaps between its marks, so its centre is a mean and needn't be a level. Weight in a distant band can pull a mark far out, and the centre too.", "The U lowers the filled states of the shell that it acts on and raises the empty ones, so these figures depend on its size.", "The shares of the highest filled and the lowest empty state are means over any states that are degenerate with them. Those within 0.3 eV can differ, since a flatter band nearby can outweigh that state.", "The rest of the states lies in shells that aren't named, such as most elements' outer s, or in no orbital, as between the atoms. Most metals' empty p shells aren't projected on, so their neighbours' counts and shares take in part of that weight.", "These states are calculated without spin–orbit coupling, which would split In 5p.", "The remaining notes are on the crystal's structure and ground state.", "In our tests on five chlorides and bromides, the gap in r²SCAN with a U was up to 1.5 eV too narrow.", "r²SCAN+U+rVV10 can choose the wrong magnetic order, or give one to a crystal that really has none."], "caution": "The crystal's structure or ground state is in some doubt; see the notes after the results.", "structure": {"cell": {"a": 6.261, "c": 6.93}, "sites": [["In", "1a", 0, 0, 0], ["Cr", "1d", "1/3", "2/3", 0.5], ["V", "1f", "2/3", "1/3", 0.5], ["Cl", "6l", 0.0132, 0.3692, 0.6968]], "relaxed_in": "r²SCAN+U+rVV10 (U = 1 eV on Cr and 1 eV on V)", "starting_structure": "a calculated one from the Alexandria database"}, "values": {"filled_shells": {"In 5s": {"electrons_per_atom": 1.9, "centre_eV": -2.73, "lower_mark_eV": -6.0, "upper_mark_eV": -1.2}, "In 5p": {"electrons_per_atom": 0.7, "centre_eV": null, "lower_mark_eV": null, "upper_mark_eV": -3.0}, "Cr 3d": {"electrons_per_atom": 4.5, "centre_eV": -3.84, "lower_mark_eV": -6.5, "upper_mark_eV": -2.2}, "V 3d": {"electrons_per_atom": 3.6, "centre_eV": -1.14, "lower_mark_eV": -4.7, "upper_mark_eV": -0.2}, "Cl 3p": {"electrons_per_atom": 5.5, "centre_eV": -3.98, "lower_mark_eV": -5.5, "upper_mark_eV": -2.6}}, "shares_within_0.3_eV_of_the_valence_band_top_percent": {"V 3d": 78, "Cl 3p": 15, "In 5s": 2, "Cr 3d": 2, "the rest": 1}, "shares_within_0.3_eV_of_the_conduction_band_bottom_percent": {"Cr 3d": 58, "Cl 3p": 29, "In 5p": 3, "V 3d": 3, "In 5s": 1, "the rest": 6}, "shares_of_the_highest_filled_state_percent": {"V 3d": 63, "Cl 3p": 22, "In 5s": 12, "Cr 3d": 2, "the rest": 1}, "shares_of_the_lowest_empty_state_percent": {"Cr 3d": 59, "Cl 3p": 24, "In 5p": 7, "V 3d": 3, "the rest": 7}, "other_spins_edge_below_the_valence_band_top_eV": 0.74, "other_spins_edge_above_the_conduction_band_bottom_eV": 1.42, "top_and_bottom_have_opposite_spins": false}, "ground_state": {"method": "r²SCAN+U+rVV10", "program": "our DFT code", "energy_above_hull_meV_per_atom": 43, "magnetic_order": "ferromagnetic", "kind_of_order_is_decided_in_this_method": false}, "notes_on_the_results": {"notes": ["Part of In 5p lies far down, among the s bands, which pull its lower mark down to −16.3 eV, and can pull its centre too, which comes out at −6.93 eV, so neither is given as a value.", "The remaining notes are on the crystal's structure and ground state.", "The magnetic order is undecided, since the lowest states are too close to rank with confidence.", "The gap depends on the order: in r²SCAN+U+rVV10 and on the same k-points, another state, with opposed spins and no net moment, has a gap that is 0.28 eV wider."]}, "run_times": {"this_property": ["Our DFT code, r²SCAN+U+rVV10 single point with density of states (9 atoms, 180 k-points, 800-point k-mesh for the density of states, spin-polarised): 96 s on 16 vCPUs (Intel Xeon)."]}}